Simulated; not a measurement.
{"formula": "C8H8Cl3N3O4S2", "space_group": "P-1", "property": "relaxed structure and formation energy", "method": {"name": "r²SCAN+rVV10", "program": "dft", "known_error": "On molecular and organic crystals with hydrogen in our tests, none with a Hubbard U, it put 14 formation energies 0.1 eV per atom below their measured enthalpies, and made volumes 5% too small, on average. Its competing phases and elements may have used any of our builds. Put on one zero, their energies agreed within 0.13 meV per atom in nine of ten, but about one magnetic run in fifty ended in another state."}, "notes": ["The hull is built from a list of measured and predicted phases of these elements, in the same method. Most of those were relaxed by a learned potential and then loosely by DFT, which in a few left the potential's cell as it was.", "The formation energy leaves out zero-point energy, which matters with so much hydrogen, and in our tests those of compounds rich in N–H bonds lay 0.06 to 0.19 eV per atom below their measured enthalpies.", "The cohesive energy is relative to free atoms, and not to free molecules.", "An organic compound can lie far above the hull and still keep, since its bonds change only over high barriers.", "The groups are judged by their atoms' distances, and leave out bonds to metals.", "A label such as C1 counts that element's sites, in the structure's order.", "The formation energy is relative to graphite, H₂ molecules, O₂ molecules, N₂ molecules, orthorhombic S₈ and Cl₂ molecules.", "Our list of phases has no other structure of this formula, so none was compared.", "In a crystal of molecules, the gap in r²SCAN+rVV10 was typically 35 to 45% narrower than by G₀W₀ in our tests."], "values": {"formation_energy_eV_per_atom": -0.332, "energy_above_hull_meV_per_atom": 288, "cohesive_energy_eV_per_atom": 4.48, "band_gap_eV": 3.52, "gap_is_direct": false, "least_direct_gap_eV": 3.55, "density_g_per_cm3": 1.91, "volume_Å3_per_atom": 11.8, "magnetic_order": "none", "covalent_groups_of_non_metals_per_formula_unit": {"C8H8Cl3N3O4S2": 1}, "dimensions_of_bonding": 0, "is_polar": false, "nearest_neighbours_Å": {"H–N": 1.02, "C–H": 1.08, "C–N": 1.35, "C–C": 1.38, "O–S": 1.43, "C–Cl": 1.72}, "neighbours": {"C1": "1 H at 1.10 Å, 2 N at 1.45 and 1.46 Å and 1 C at 1.53 Å", "C2": "1 H at 1.09 Å, 1 C at 1.53 Å and 2 Cl at 1.77 Å", "C3": "1 N at 1.35 Å and 2 C at 1.41 Å", "C4 and C7": "1 H at 1.08 Å and 2 C at 1.38 to 1.41 Å (C–C–C 120 to 121°)", "C5 and C8": "2 C at 1.38 to 1.41 Å (118 to 121° apart) and 1 S at 1.74 to 1.77 Å", "C6": "2 C at 1.38 and 1.41 Å (122° apart) and 1 Cl at 1.72 Å", "H1, H3, H5 and H8": "1 C at 1.08 to 1.10 Å", "H2, H4 and H6": "1 N at 1.02 Å, facing 1 O at 1.90 to 1.99 Å (N–H···O 143 to 161°)", "H7": "1 N at 1.02 Å, facing 1 O at 2.04 Å (N–H···O 153°)", "O1, O2, O3 and O4": "1 S at 1.43 to 1.45 Å", "N1": "1 H at 1.02 Å and 2 C at 1.35 and 1.45 Å (C–N–C 123°)", "N2": "1 H at 1.02 Å, 1 C at 1.46 Å and 1 S at 1.64 Å (C–N–S 112°)", "N3": "2 H at 1.02 Å (115° apart) and 1 S at 1.61 Å", "S1 and S2": "2 O at 1.43 to 1.45 Å (118 to 119° apart), 1 N at 1.61 to 1.64 Å and 1 C at 1.74 to 1.77 Å", "Cl1, Cl2 and Cl3": "1 C at 1.72 to 1.77 Å"}, "lowest_mixture_of_other_formulas": [{"formula": "NH4Cl", "space_group": "P-43m", "share_of_atoms": 0.429, "formation_energy_eV_per_atom": -0.706, "structure_is_from": "the Materials Project"}, {"formula": "CO2", "space_group": "Pa-3", "share_of_atoms": 0.214, "formation_energy_eV_per_atom": -1.384, "structure_is_from": "the Materials Project"}, {"formula": "C", "share_of_atoms": 0.214}, {"formula": "S2Cl2", "space_group": "Fdd2", "share_of_atoms": 0.071, "formation_energy_eV_per_atom": -0.269, "structure_is_from": "the Materials Project"}, {"formula": "N2", "space_group": "P4_2/mnm", "share_of_atoms": 0.036, "formation_energy_eV_per_atom": -0.047, "structure_is_from": "the Materials Project"}, {"formula": "S", "share_of_atoms": 0.036}], "energy_above_that_mixture_meV_per_atom": 288}, "structure": {"cell": {"a": 8.277, "b": 8.798, "c": 9.506, "alpha": 91.94, "beta": 105.48, "gamma": 96.95}, "sites": [["C", "2i", 0.0072, 0.1778, 0.1221], ["C", "2i", 0.1487, 0.7559, 0.8593], ["C", "2i", 0.1766, 0.9837, 0.2446], ["C", "2i", 0.183, 0.8436, 0.3118], ["C", "2i", 0.3279, 0.056, 0.2201], ["C", "2i", 0.3319, 0.7806, 0.3505], ["C", "2i", 0.4787, 0.9961, 0.2676], ["C", "2i", 0.4837, 0.8572, 0.3323], ["H", "2i", 0.016, 0.8514, 0.9951], ["H", "2i", 0.0696, 0.0098, 0.7617], ["H", "2i", 0.0687, 0.7834, 0.3292], ["H", "2i", 0.1864, 0.327, 0.2739], ["H", "2i", 0.2571, 0.8458, 0.8881], ["H", "2i", 0.3237, 0.3294, 0.8294], ["H", "2i", 0.3995, 0.4564, 0.7212], ["H", "2i", 0.4049, 0.9409, 0.7429], ["O", "2i", 0.1967, 0.0948, 0.6375], ["O", "2i", 0.2794, 0.1879, 0.9759], ["O", "2i", 0.3015, 0.272, 0.4736], ["O", "2i", 0.4701, 0.3338, 0.1973], ["N", "2i", 0.0286, 0.0429, 0.2049], ["N", "2i", 0.1574, 0.2919, 0.1652], ["N", "2i", 0.3221, 0.359, 0.7263], ["S", "2i", 0.3219, 0.2265, 0.1318], ["S", "2i", 0.3206, 0.2153, 0.6163], ["Cl", "2i", 0.1194, 0.689, 0.6748], ["Cl", "2i", 0.1967, 0.6091, 0.9808], ["Cl", "2i", 0.3253, 0.6008, 0.4165]], "relaxed_in": "r²SCAN+rVV10", "before_relaxation": {"source": "a measured one from the Crystallography Open Database", "space_group": "P-1", "cell": {"a": 8.439, "b": 8.893, "c": 9.729, "alpha": 91.31, "beta": 106.11, "gamma": 97.16}, "sites": [["C", "2i", 0.013, 0.1779, 0.13], ["C", "2i", 0.1447, 0.7593, 0.8576], ["C", "2i", 0.1815, 0.9839, 0.2477], ["C", "2i", 0.1904, 0.847, 0.3165], ["C", "2i", 0.3269, 0.0535, 0.2164], ["C", "2i", 0.3358, 0.787, 0.3555], ["C", "2i", 0.4754, 0.993, 0.2582], ["C", "2i", 0.4823, 0.8606, 0.3301], ["H", "2i", 0.0057, 0.8495, 0.969], ["H", "2i", 0.0578, 0.0136, 0.768], ["H", "2i", 0.0919, 0.792, 0.3292], ["H", "2i", 0.1913, 0.3219, 0.2699], ["H", "2i", 0.2352, 0.8393, 0.8793], ["H", "2i", 0.3635, 0.3166, 0.8346], ["H", "2i", 0.3975, 0.4428, 0.7271], ["H", "2i", 0.4242, 0.9513, 0.7507], ["O", "2i", 0.2067, 0.0957, 0.6498], ["O", "2i", 0.282, 0.1985, 0.9829], ["O", "2i", 0.3077, 0.2685, 0.4829], ["O", "2i", 0.4679, 0.3236, 0.2102], ["N", "2i", 0.0366, 0.0462, 0.2166], ["N", "2i", 0.1618, 0.2908, 0.1708], ["N", "2i", 0.3405, 0.3476, 0.7391], ["S", "2i", 0.3219, 0.2253, 0.1367], ["S", "2i", 0.3281, 0.2122, 0.6245], ["Cl", "2i", 0.1169, 0.6852, 0.6807], ["Cl", "2i", 0.1976, 0.6228, 0.9823], ["Cl", "2i", 0.3294, 0.6131, 0.4263]]}}, "measured": ["Measured at 298 K: a = 8.439 Å, b = 8.893 Å, c = 9.729 Å, α = 91.31°, β = 106.11° and γ = 97.16° (Toro et al., Acta Crystallographica E, 2022; COD 2244002). The relaxed volume is 4.9% smaller. In the measured cell, the relaxed fractional coordinates put every atom but H within 0.21 Å of its measured place, and every H within 0.36 Å. A measured place of H is often rough, above all where it was found with X-rays, which hardly see H and put it too near the atom that it is bonded to."], "notes_on_the_results": {"notes": ["DFT reaches this structure both by itself and after a learned potential has taken the relaxation's first steps. No distortion of lower symmetry was looked for, except any that an order of spins or orbitals brings, so the crystal may be unstable against one.", "The strongest bonds, judged by their lengths, form separate C₈H₈O₄N₃S₂Cl₃ groups, and the shortest contact between those is H–O at 1.90 Å. Between atoms other than H it is O–N at 2.87 Å.", "No moments survive from a start with parallel spins.", "The band gap is indirect, from Γ to a point near k = (0.2, 0.28, 0.38). The least direct gap lies at a point near k = (0.17, 0.21, 0.28). Here k is in the reciprocal axes of the conventional cell."]}, "run_times": {"relaxation_and_ground_state": ["The learned potential PET-MAD, first guess at the structure, which DFT may not use (56 atoms): 35 s on 4 vCPUs (AMD EPYC).", "r²SCAN+rVV10 single point, 2 runs (56 atoms, 18 k-points, spin-polarised): 28 to 32 s each on 16 vCPUs (Intel Xeon).", "r²SCAN+rVV10 relaxation, 3 runs (56 atoms): from 18 s (72 k-points, 2 steps) to 68 s (18 k-points, 15 steps) on 16 vCPUs, summing to 1.8 min.", "r²SCAN+rVV10 single point with band energies, 3 runs (56 atoms, 18 k-points): from 9 s (bands at 15 k-points) to 38 s (bands at 37 k-points) on 16 vCPUs, summing to 67 s.", "Together these used 64 vCPU-minutes."]}}